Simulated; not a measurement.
{"formula": "Bi2Se3", "space_group": "P2_1/m", "property": "surface energy and band edges", "of": {"face": "(1 0 1)", "termination": "Bi2Se3, with Bi2Se3 at 2.97 Å beneath it as cut"}, "method": {"name": "r²SCAN+rVV10 on a slab, with HSE06 for the band edges that are marked so", "program": "dft", "known_error": "In our tests on ten faces, ionisation energies were on average 0.4 eV off in HSE06 and 0.8 in r²SCAN, and up to 1.1 and 1.7 too low (MgO), and seven faces' affinities 0.3 and 0.4 eV off on average, and up to 0.9 and 1.2; the surface energy is untested."}, "notes": ["The band edges are the crystal's own, and leave out the face's states in the gap.", "The cut breaks 7.8 Bi–Se (2.85 to 3.07 Å) bonds per nm², for the two new faces together.", "The slab is bare and stoichiometric. A learned potential (PET-OMat) chose its cut and starting positions, from which r²SCAN+rVV10 relaxed it, with its middle held. A reconstruction may have been missed.", "The remaining notes are on the crystal's structure and ground state.", "Without spin–orbit coupling, the gap in r²SCAN+rVV10 of a compound of Pb, Bi or Po can be far wider than the real one, as it is in PbTe and Bi₂Te₃.", "With spin–orbit coupling a gap in r²SCAN+rVV10 is usually too narrow, so it needn't be nearer the real one than the gap without."], "structure": {"cell": {"a": 7.2, "b": 4.139, "c": 10.261, "beta": 88.39}, "sites": [["Bi", "2e", 0.0953, 0.25, 0.1455], ["Bi", "2e", 0.747, 0.25, 0.5175], ["Se", "2e", 0.0756, 0.25, 0.6666], ["Se", "2e", 0.4246, 0.25, 0.329], ["Se", "2e", 0.752, 0.25, 0.0148]], "relaxed_in": "r²SCAN+rVV10", "starting_structure": "a calculated one from the Alexandria database", "slab": {"atoms": 40, "thickness_A": 23.9, "surface_cell": {"a": 4.14, "b": 12.37, "gamma": 90.0}}}, "values": {"surface_energy_J_per_m2": 0.39, "ionisation_energy_eV": 5.47, "electron_affinity_eV": 4.35, "ionisation_energy_hse06_eV": 5.62, "electron_affinity_hse06_eV": 4.27, "gap_at_face_eV": 0.94, "filled_surface_states_above_valence_top_eV": 0.18, "tensile_surface_stress_averaged_over_directions_N_per_m": -0.1, "outer_atoms_move_out_from_slab_middle_A": {"Bi": -0.14, "Se": {"least": -0.09, "greatest": 0.12}}}, "ground_state": {"method": "r²SCAN+rVV10", "program": "dft", "energy_above_hull_meV_per_atom": 13, "magnetic_order": "none"}, "notes_on_the_results": {"notes": ["The values leave out spin–orbit coupling, which takes the crystal's gap from 1.12 to 0.53 eV, and can move both band edges.", "Another cut of this face gives 0.4 J/m².", "The remaining notes are on the crystal's structure and ground state.", "The crystal lies 13 meV per atom above another structure of this formula, a measured one (COD 9011965) in space group R-3m."]}, "run_times": {"this_property": ["The learned potential PET-OMat, first guess at the structure, which DFT may not use (10 atoms): 15 s on 4 vCPUs (AMD EPYC).", "The learned potential PET-OMat, screening and relaxations of candidate slabs, 3 runs (at most 128 atoms): from 37 s (1 face) to 3.1 min (15 faces) on 16 vCPUs (AMD EPYC), summing to 4.6 min.", "r²SCAN+rVV10 relaxation in a fixed cell, 8 runs (cell with vacuum): from 19 s (20 atoms, 8 k-points, 5 steps) to 56 s (40 atoms, 12 k-points, 5 steps) on 16 vCPUs (AMD EPYC), summing to 4.3 min.", "r²SCAN+rVV10 single point, 6 runs: from 8 s (10 atoms, 40 k-points) to 48 s (20 atoms, 10 k-points, cell with vacuum) on 4 vCPUs, summing to 2.2 min.", "r²SCAN+rVV10 single point, 9 runs: from 9 s (10 atoms, 126 k-points) to 38 s (40 atoms, 21 k-points, cell with vacuum) on 16 vCPUs (AMD EPYC), summing to 3.0 min.", "r²SCAN+rVV10 single point with band energies, 4 runs (bands at 21 k-points, cell with vacuum): from 33 s (40 atoms, 10 k-points) to 67 s (40 atoms, 21 k-points) on 16 vCPUs (AMD EPYC), summing to 3.0 min.", "r²SCAN+rVV10 single point with band energies, 2 runs (10 atoms, bands at 1 k-point): 11 s (30 k-points) and 16 s (72 k-points) on 4 vCPUs (AMD EPYC).", "HSE06 single point with band energies (10 atoms, 72 k-points, bands at 7 k-points): 42 s on 16 vCPUs (AMD EPYC).", "HSE06 single point, 4 runs (cell with vacuum): from 34 s (20 atoms, 6 k-points) to 2.8 min (30 atoms, 8 k-points) on 16 vCPUs (AMD EPYC), summing to 4.9 min.", "Together these used 5.6 vCPU-hours.", "These runs were for 4 cuts of its faces together."]}}